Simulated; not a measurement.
{"formula": "RbPbCl3", "space_group": "Pm-3m", "property": "surface energy and band edges", "of": {"face": "(2 1 0)", "termination": "half a plane of RbCl, with PbCl2 at 1.25 Å beneath it as cut"}, "method": {"name": "r²SCAN+rVV10 on a slab", "program": "dft"}, "notes": ["The cut leaves half of one plane on each side, and a face that ends in a whole plane can have very different values.", "The cut breaks 14.2 Rb–Cl (3.97 Å) and 4.3 Pb–Cl (2.81 Å) bonds per nm², for the two new faces together.", "The slab is bare and stoichiometric. A learned potential (PET-OMat) chose its cut and starting positions, from which r²SCAN+rVV10 relaxed it, with its middle held.", "The values leave out spin–orbit coupling.", "The remaining notes are on the crystal's structure and ground state.", "Without spin–orbit coupling, the gap in r²SCAN+rVV10 of a halide of Tl or Pb is typically about 10% too narrow.", "With spin–orbit coupling a gap in r²SCAN+rVV10 is usually too narrow, so it needn't be nearer the real one than the gap without."], "caution": "Some of these results are doubtful; see the notes after them.", "structure": {"cell": {"a": 5.612}, "sites": [["Rb", "1a", 0, 0, 0], ["Pb", "1b", 0.5, 0.5, 0.5], ["Cl", "3c", 0, 0.5, 0.5]], "relaxed_in": "r²SCAN+rVV10", "starting_structure": "a calculated one from the Materials Cloud three-dimensional crystals database, as copied in the data set Massive Atomic Diversity", "slab": {"atoms": 60, "thickness_A": 15.1, "surface_cell": {"a": 11.22, "b": 12.55, "gamma": 90.0}}}, "values": {"surface_energy_J_per_m2": null, "ionisation_energy_eV": null, "electron_affinity_eV": null}, "ground_state": {"method": "r²SCAN+rVV10", "program": "dft", "energy_above_hull_meV_per_atom": 91, "magnetic_order": "none"}, "notes_on_the_results": {"notes": ["More than 3.5 Å below the face, neighbouring atoms move 0.9 Å against each other as the slab relaxes, so it may no longer be a piece of this crystal. So its figures are unreliable, and none is given as a value.", "The remaining notes are on the crystal's structure and ground state.", "Another structure of this formula, one built by analogy with a form of RbPbI₃, in space group Pnma, lies 72 meV per atom below the crystal."], "on_the_method": {"known_error": "None applies, since it gives no value."}}, "run_times": {"this_property": ["The learned potential PET-OMat, first guess at the structure, which DFT may not use (5 atoms): 11 s on 4 vCPUs (AMD EPYC).", "The learned potential PET-OMat, screening and relaxations of candidate slabs, 3 runs (at most 128 atoms): from 2.0 min (1 face) to 4.4 min (7 faces) on 16 vCPUs (AMD EPYC), summing to 8.6 min.", "r²SCAN+rVV10 relaxation in a fixed cell, 6 runs (cell with vacuum): from 17 s (20 atoms, 9 k-points, 7 steps) to 1.9 min (60 atoms, 4 k-points, 10 steps) on 16 vCPUs, summing to 4.9 min.", "r²SCAN+rVV10 relaxation in a fixed cell (15 atoms, 9 k-points, cell with vacuum, 7 steps): 40 s on 4 vCPUs (Intel Xeon).", "r²SCAN+rVV10 single point, 10 runs: from 8 s (5 atoms, 80 k-points) to 50 s (20 atoms, 12 k-points, cell with vacuum) on 4 vCPUs (Intel Xeon), summing to 3.8 min.", "r²SCAN+rVV10 single point, 5 runs (cell with vacuum): from 17 s (40 atoms, 8 k-points) to 44 s (60 atoms, 4 k-points) on 16 vCPUs, summing to 2.6 min.", "r²SCAN+rVV10 single point with band energies, 2 runs (cell with vacuum): 21 s (20 atoms, 16 k-points, bands at 17 k-points) and 69 s (40 atoms, 8 k-points, bands at 18 k-points) on 16 vCPUs (Intel Xeon).", "r²SCAN+rVV10 single point with band energies (5 atoms, 54 k-points, bands at 1 k-point): 8 s on 4 vCPUs (Intel Xeon).", "HSE06 single point (5 atoms, 54 k-points): 7 s on 16 vCPUs (AMD EPYC).", "HSE06 single point (15 atoms, 9 k-points, cell with vacuum): 16 s on 16 vCPUs (AMD EPYC).", "Together these used 5.1 vCPU-hours.", "These runs were for 5 cuts of its faces together."]}}